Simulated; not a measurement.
{"formula": "Fr2AgGa3F12", "space_group": "R-3m", "property": "band gap", "method": {"name": "HSE06, without phonons or spin–orbit coupling, but for the values that name the coupling", "program": "dft"}, "notes": ["The change that spin–orbit coupling makes to the gap is from HSE06 made self-consistent with it.", "The remaining notes are on the crystal's structure and ground state.", "Nearly all the compounds of Fr from which the hull is built are copies of like elements' compounds, so a missing competing phase is likelier than usual."], "values": {"band_gap_eV": 4.69, "gap_type": "direct", "valence_top_at": "Γ", "conduction_bottom_at": "Γ", "least_direct_gap_eV": 4.69, "band_gap_with_spin_orbit_eV": 4.59, "least_direct_gap_with_spin_orbit_eV": 4.59}, "structure": {"cell": {"a": 7.369, "c": 18.659}, "sites": [["Fr", "6c", 0, 0, 0.3829], ["Ag", "3a", 0, 0, 0], ["Ga", "9d", 0.5, 0, 0.5], ["F", "18h", 0.1269, 0.8731, 0.1671], ["F", "18h", 0.1678, 0.8322, 0.735]], "relaxed_in": "r²SCAN", "starting_structure": "a guess, made by putting other elements into another crystal's structure, with its cell estimated from like compounds, by learned potentials and a fit to DFT's volumes"}, "ground_state": {"method": "r²SCAN", "program": "dft", "energy_above_hull_meV_per_atom": 0, "band_gap_eV": 3.2, "band_gap_with_spin_orbit_eV": 3.12, "magnetic_order": "none"}, "notes_on_the_results": {"on_the_method": {"known_error": "In our tests on ten ionic halides to which it gave 4 to 6 eV, HSE06 was 1.1 to 2.6 eV narrower than the measured band gap."}}, "run_times": {"this_property": ["HSE06 single point with band energies (18 atoms, 16 k-points, bands at 2 k-points): 41 s on 16 vCPUs (Intel Xeon).", "HSE06 single point (18 atoms, 16 k-points): 17 s on 16 vCPUs (Intel Xeon).", "HSE06+SOC single point (18 atoms, 16 k-points): 3.1 min on 32 vCPUs (Intel Xeon).", "Together these used 1.9 vCPU-hours."]}}